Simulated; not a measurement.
{"film": "amorphous In–Zn oxide (In:Zn = 5:1)", "defect": "one added H", "method": "Plane-wave PAW DFT in VASP 6.6.1, with the potentials In_d, Ga_d_GW, Zn, O and H, at 450 eV, in a periodic amorphous cell of about 72 metal atoms, made self-consistent at the one k-point (¼, ¼, ¼). Each run begins with a rough one in PBEsol, which in a charged cell gives a BRMIX warning, as it starts from neutral atoms. Every run is a single point at a structure that r²SCAN relaxed in our DFT code, in a cell that a learned potential had quenched. A defect's structure is a minimum from a search about one site. It needn't be the lowest there, nor its charge the stable one. The cell has one defect for about 100 O, and a uniform background cancels any charge. Its O are matched to the perfect film's by the least movement, which also names any vacant site, and a distance from the defect is from the nearest of that site and its H. r²SCAN and LAK are meta-GGAs, and HSE06 is a screened hybrid. A quadrupole coupling, as NMR sees it, is C_Q = eQV_zz/h, where V_zz is the largest principal value in size of the electric field gradient at the nucleus, with the atoms at rest and no spin. η is that tensor's asymmetry, from 0 to 1, and near 1 the sign of C_Q means little. Q is 2.85783 for ²H, −25.58 for ¹⁷O, 772 for ¹¹⁵In, 107 for ⁷¹Ga and 122 for ⁶⁷Zn, in mb (Pyykkö, Mol. Phys. 116, 1328, 2018), the last good to 8%. The cores are frozen, so their polarisation is left out. The atoms described are any H, any hydroxyl's O, the nearest metal to any H on metal and, where electrons are trapped, the nearby metal or pair of metals whose spheres gain most s electrons in r²SCAN. Beside an H, those must also match the metals that hold the electrons in our DFT code. If that leaves no O or no metal, the most changed one is added, which is that within 4 Å whose 1s level the defect moves most, up or down. In, Ga and Zn count as bonded to O within 2.65, 2.35 and 2.5 Å, and to H within 2.45, 2.2 and 2.25, and H to O within 1.3.", "film's_making": "The film is modelled by 7 cubic, periodic and stoichiometric cells of 174 atoms, with no surface and no hydrogen of their own. A learned potential cooled each from a melt, at 30 K/ps from 1,900 to 700 K, at no pressure. Most compositions were cooled more slowly, but those like this one then tend to crystallise. 1 more of this film's cells was dropped for beginning to crystallise. r²SCAN relaxed the cells to zero pressure, though a cube keeps a shear stress of about 1 GPa, and aged them: it put a vacancy (neutral, and +2) or a proton at each O, or a hydride beside each metal atom, relaxed, undid that and relaxed again, and kept any form that was over 0.04 eV lower with no O–O or metal–metal bond. A wider search can still find lower ones. A sputtered or ALD film isn't made so, and its structure may differ.", "known_errors": "Against PySCF's r²SCAN with all electrons in 11 small molecules, the gradients at In, Ga and Zn were on average 10 to 12% too small with the usual potentials, and 2 to 4% with semicore ones, which free the next s and p shells. With either they were about 4% too small at O, and 3% too large at H. In four cells of amorphous InGaZnO₄, semicore potentials raised In's by 10%, Ga's by 9% and Zn's by 4%. No value here is corrected for that. In five defects' cells with the usual potentials, a cutoff of 600 eV or four k-points moved an element's in r²SCAN by under 1% on average. No larger cell was tried, and no second code has repeated a film.", "lab_check": "Against seven measured couplings of Zn, Ga and O in crystalline oxides and hydroxides, r²SCAN's median miss was 20%, which misses our bar of 15%, LAK's 20% and HSE06's 18%. r²SCAN's were 20 to 26% too small at three Ga, 43% at the one Zn, and up to 17% too large at three O. With semicore potentials, which we tried afterwards, its median miss was 18%. We found none at In or H, or in a film.", "series": "Quadrupole couplings: added H atoms in amorphous In–Zn oxide (In:Zn = 5:1)", "cell": {"name": "cell 7, site 167", "atoms_with_no_defect": "In60 Zn12 O102", "side_Å": 13.26, "film's_density_g/cm³": 6.63}, "charge": "−1", "hydrogen_is": "H on metal", "atoms_within_4_Å_of_the_defect_or_described_below,_by_their_numbers_in_this_cell,_xyz_in_Å": "H 174: 0.00 0.00 0.00; In 59: -0.12 1.33 1.30; In 9: -0.77 -0.90 -1.64; O 126: 0.71 -2.25 0.65; O 167: -1.73 1.06 -1.50; Zn 63: 2.11 -1.08 1.22; O 160: 0.82 2.56 -0.56; O 152: 1.90 0.84 1.84; O 84: -1.36 -0.15 2.47; O 164: 1.01 -0.13 -2.66; In 25: 2.16 1.12 -1.56; O 81: -2.58 -1.51 -0.65; O 128: 3.16 -0.15 -0.27; O 74: -1.99 2.44 1.04; In 5: -2.89 -1.41 1.41; O 119: 0.36 -2.75 -2.16; In 43: -0.94 3.00 -1.71; Zn 61: -3.35 1.38 -0.37; O 124: -0.04 2.42 3.17", "about_this_form": ["This form came from a search for H on metal, which usually isn't the lowest at this charge: in r²SCAN a hydroxyl beside a metal–metal bond is often lower.", "The film doesn't go back once this defect is undone, so its changes include a lasting rearrangement."], "nuclei": [{"nucleus": "²H of atom 174", "is": "an H on metal", "neighbours_(and_how_many_O_each_metal_has)": "In at 1.86 Å (5 O), In at 2.03 Å (5 O); nearest O at 2.44 and 2.53 Å", "C_Q_MHz": {"r²SCAN": 0.059, "LAK": 0.061, "HSE06": 0.061}, "η": {"r²SCAN": 0.13, "LAK": 0.13, "HSE06": 0.13}}, {"nucleus": "¹⁷O of atom 124", "is": "the most changed O within 4 Å", "neighbours_(and_how_many_O_each_metal_has)": "In at 2.08 Å (5 O), In at 2.14 Å (5 O), In at 2.17 Å (5 O)", "from_the_defect_Å": 3.99, "in_the_perfect_film": "Zn at 2.05 Å (4 O), In at 2.15 Å (5 O), In at 2.17 Å (5 O), In at 2.35 Å (6 O)", "moved_from_there_Å": 0.57, "in_the_perfect_film_in_r²SCAN": {"C_Q_MHz": 1.92, "η": 0.69}, "C_Q_MHz": {"r²SCAN": 5.8, "LAK": 5.48, "HSE06": 6.08}, "η": {"r²SCAN": 0.48, "LAK": 0.49, "HSE06": 0.48}}, {"nucleus": "¹¹⁵In of atom 59", "is": "the nearest metal to an H on metal", "neighbours": "O at 2.15, 2.17, 2.19, 2.26 and 2.42 Å; H at 1.86 Å; nearest metal In at 3.28 Å", "from_the_defect_Å": 1.86, "in_the_perfect_film": "O at 2.04, 2.07, 2.18, 2.28, 2.35 and 2.44 Å; nearest metal Zn at 3.14 Å", "moved_from_there_Å": 0.19, "in_the_perfect_film_in_r²SCAN": {"C_Q_MHz": -367, "η": 0.61}, "C_Q_MHz": {"r²SCAN": 234, "LAK": 235, "HSE06": 248}, "η": {"r²SCAN": 0.53, "LAK": 0.54, "HSE06": 0.51}}], "other_atoms_within_4_Å": {"columns": "the atom (and its neighbours), its distance from the defect in Å, C_Q in MHz in the perfect film in r²SCAN, the same here in r²SCAN, LAK and HSE06, and η here in r²SCAN", "rows": ["In 9 (5 O and 1 H, was 6 O) 2.03 -134 -99 -95 -106 0.82", "O 126 (In2Zn, was In3Zn) 2.44 -3.49 2.96 2.81 3.17 1.00", "O 167 (In3Zn) 2.53 -2.16 -2.07 -1.96 -2.27 0.67", "Zn 63 (5 O) 2.67 -22.4 -17.4 -17.8 -18.3 0.78", "O 160 (In4) 2.74 2.14 -1.32 -1.21 -1.46 0.87", "O 152 (In2Zn2, was InZn2) 2.77 -2.84 -1.46 -1.29 -1.60 0.28", "O 84 (In4) 2.83 3.54 3.12 2.99 3.25 0.27", "O 164 (In3) 2.85 5.11 4.51 4.11 4.79 0.31", "In 25 (5 O) 2.89 252 273 271 285 0.54", "O 81 (In3, was In3Zn) 3.06 3.67 5.51 5.10 5.80 0.17", "O 128 (In3Zn) 3.18 -2.32 -1.86 -1.66 -2.04 0.78", "O 74 (In3Zn, was In3) 3.32 5.26 -3.14 -2.94 -3.34 0.61", "In 5 (5 O) 3.51 113 -98 -96 -102 0.92", "O 119 (In3Zn) 3.51 -2.95 -2.59 -2.44 -2.74 0.70", "In 43 (4 O, was 5 O) 3.58 194 176 174 184 0.83", "Zn 61 (5 O) 3.65 24.5 23.4 23.9 23.7 0.94"]}, "run_times": ["r²SCAN ground state, with core levels and field gradients, in VASP, 2 runs (174 to 175 atoms): 468 to 538 s each on 16 vCPUs (AMD EPYC, Intel Xeon).", "LAK ground state, with core levels and field gradients, in VASP (175 atoms): 660 s on 16 vCPUs (Intel Xeon).", "HSE06 ground state, with core levels and field gradients, in VASP (175 atoms): 2,545 s on 16 vCPUs (Intel Xeon)."]}